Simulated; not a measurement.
{"formula": "CaNi2(P2O7)2", "space_group": "P1", "property": "magnetic ordering temperature, exchange couplings and magnons", "method": {"name": "r²SCAN+U (U = 2.4 eV on Ni) fit to collinear orders' energies, with a classical Monte Carlo", "program": "The DFT code and UppASD 6.0.2", "known_error": "On oxides and fluorides with a U it was mostly too low, and came within a quarter of the measured ordering temperature for 7 of 9 in our first test but only 1 of 11 in a second, where it gave 0.1 to 2 times the measured one, and it was far too high for a ferromagnetic iodide."}, "notes": ["The couplings are from the energies of collinear orders, with the relaxed crystal held. 26 runs were made, in cells of up to 42 atoms. The k-meshes have 40 to 80 points.", "The Curie–Weiss temperature is much rougher than an ordering temperature, and can have the wrong sign where couplings compete.", "With a U the couplings and magnons may still be too strong. Classical spins order too low, which can hide that in the temperature.", "An element's sites are numbered as they come in the structure.", "The remaining notes are on the crystal's structure and ground state.", "In our tests on oxides, the gap in r²SCAN with a U missed measured ones by 0.5 eV on average, and was about as often too wide as too narrow.", "r²SCAN+U can choose the wrong magnetic order, or give one to a crystal that really has none."], "caution": "Some of these results are doubtful; see the notes after them.", "structure": {"cell": {"a": 6.425, "b": 6.437, "c": 6.544, "alpha": 67.09, "beta": 84.11, "gamma": 88.51}, "sites": [["Ca", "1a", -0.0119, -0.0012, -0.0087], ["Ni", "1a", 0.452, 0.971, 0.6439], ["Ni", "1a", 0.7405, 0.5503, 0.8487], ["P", "1a", 0.2318, 0.5103, 0.9634], ["P", "1a", 0.474, 0.0913, 0.1132], ["P", "1a", 0.7164, 0.4312, 0.3804], ["P", "1a", 0.9575, 0.0028, 0.5176], ["O", "1a", 0.002, 0.8919, 0.3572], ["O", "1a", 0.0542, 0.4479, 0.8618], ["O", "1a", 0.1385, 0.0213, 0.6416], ["O", "1a", 0.1497, 0.6483, 0.097], ["O", "1a", 0.3148, 0.2811, 0.1354], ["O", "1a", 0.3778, 0.0001, 0.9594], ["O", "1a", 0.4234, 0.6307, 0.8067], ["O", "1a", 0.49, 0.93, 0.3478], ["O", "1a", 0.511, 0.3007, 0.4856], ["O", "1a", 0.681, 0.2121, 0.9964], ["O", "1a", 0.7174, 0.6003, 0.1445], ["O", "1a", 0.7603, 0.5254, 0.5518], ["O", "1a", 0.7707, 0.9002, 0.6986], ["O", "1a", 0.8928, 0.2568, 0.372]], "relaxed_in": "r²SCAN+U (U = 2.4 eV on Ni)", "starting_structure": "a calculated one from the Alexandria database"}, "values": {"neel_temperature_K": null}, "ground_state": {"method": "r²SCAN+U", "program": "dft", "energy_above_hull_meV_per_atom": 109, "magnetic_order": "antiferromagnetic"}, "notes_on_the_results": {"notes": ["The fit is too poor for any of the figures below to be given as a value. Such a misfit comes from couplings of more than two spins, from orbitals that are filled differently in different orders, or from longer couplings than could be fitted.", "They are fitted to E = −Σ J e·e over pairs of unit vectors, so a positive J favours parallel spins. There are 7 couplings, out to 6.4 Å, which take in those of longer bonds. Of the couplings, 4 are too small to tell from none, and taken as none. The fit has no separate term for 2 bonds within that reach, the shortest at 6.44 Å, so their couplings are either missing or taken in by others. The fit misses the energies by 4.6 meV per spin, where those energies span 34 meV per spin. The spins are Ni1 2.3 and Ni2 1.8 μB, by the orders' net moments.", "The chief couplings in meV, each with the first atom's number of such neighbours and how their spins lie: Ni1–Ni2 +19.9 (1 at 4.89 Å, parallel), −7.6 (1 at 5.16 Å, opposed); Ni2–Ni2 −7.6 (2 at 6.43 Å, opposed).", "All of one atom's couplings add up to: Ni1 +27.5, Ni2 +42.7 meV. In such a sum each counts as positive where it favours this order. In the model, parallel spins lie 15 meV per spin above this order, with the structure held.", "In the model this order is stable against every small turn, so no spiral, canting or other order lies lower.", "In a classical Monte Carlo (UppASD) it orders at 42 K, against 140 K in mean field. In one direction its order has next to no stiffness, since its layers or chains are hardly coupled or since couplings cancel, and a lone layer or chain of such spins never quite orders. So the Monte Carlo's figure is only an estimate: the temperature at which the order spreads across the finite sample that was simulated, or across one of its layers. Whether and where the real crystal orders would depend on its anisotropy and on quantum fluctuations, which are left out. The Curie–Weiss temperature is +23 K for these classical spins.", "Magnons, by UppASD's linear spin-wave theory without anisotropy: their band is 57 meV wide, and long waves travel at 13 km/s in the fastest direction. The long waves' speed in the slowest direction couldn't be settled.", "With the same couplings, quantum spins that all had one S would have mean-field and Curie–Weiss temperatures (S + 1)/S times as large as these classical ones. But the model's moments differ in size, and if the real spins do too, no such factor holds."]}, "run_times": {"this_property": ["r²SCAN+U single point, 26 runs (spin-polarised): from 31 s (21 atoms, 80 k-points) to 1.8 min (42 atoms, 48 k-points) on 16 vCPUs (AMD EPYC), summing to 28 min.", "UppASD, classical Heisenberg Monte Carlo temperature scan with the model's ground state and spin waves (4 spins and 6 couplings per cell, supercells of some thousands of spins): 32 s on 16 vCPUs (Intel Xeon).", "Together these used 7.7 vCPU-hours."]}}